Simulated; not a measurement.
{"formula": "Ni2RhIr3", "space_group": "C2/c", "property": "relaxed structure and formation energy", "method": {"name": "r²SCAN", "program": "our DFT code", "known_error": "On magnetic metals in our tests, it missed measured formation enthalpies by 0.08 eV per atom and volumes by 2% on average. Its competing phases and elements may have used any of our builds. Put on one zero, their energies agreed within 0.13 meV per atom in nine of ten, but about one magnetic run in fifty ended in another state."}, "notes": ["A learned potential took the relaxation's first steps, and DFT finished it. No distortion of lower symmetry was looked for, except any that an order of spins or orbitals brings, so the crystal may be unstable against one.", "The values with spin–orbit coupling rest on a further run, with no atom moved and the spins started along c. All the others leave it out. In our tests on six compounds, our DFT code and VASP differed by 0.01 eV per atom on average in the coupling's effect on the formation energy.", "The hull is built from a list of measured and predicted phases of these elements, in the same method. Most of those were relaxed by a learned potential and then loosely by DFT, which in a few left the potential's cell as it was.", "In our tests the cohesive energies of 22 transition metals missed by 0.4 eV per atom on average, and a compound carries its elements' errors in proportion.", "The states at the Fermi level are averaged over about 0.1 eV.", "A label such as Ir1 counts that element's sites, in the structure's order.", "The formation energy is relative to ferromagnetic fcc Ni, fcc Rh and fcc Ir.", "Our list of phases has no other structure of this formula, so none was compared."], "caution": "Some of these results are doubtful; see the notes after them.", "structure": {"cell": {"a": 12.927, "b": 5.25, "c": 4.599, "beta": 90.38}, "sites": [["Ni", "8f", 0.1685, 0.1233, 0.0844], ["Rh", "4e", 0, 0.8754, 0.25], ["Ir", "4e", 0, 0.3709, 0.25], ["Ir", "8f", 0.1692, 0.3768, 0.5826]], "relaxed_in": "r²SCAN", "before_relaxation": {"source": "a calculated one from the Alexandria database", "space_group": "C2/c", "cell": {"a": 13.053, "b": 5.299, "c": 4.649, "beta": 90.42}, "sites": [["Ni", "8f", 0.1684, 0.1234, 0.0849], ["Rh", "4e", 0, 0.8752, 0.25], ["Ir", "4e", 0, 0.372, 0.25], ["Ir", "8f", 0.169, 0.3767, 0.5819]]}}, "values": {"formation_energy_eV_per_atom": 0.014, "energy_above_hull_meV_per_atom": 37, "cohesive_energy_eV_per_atom": 6.01, "band_gap_eV": 0.0, "states_at_fermi_level_per_eV_per_atom": 1.08, "unenhanced_sommerfeld_coefficient_mJ_per_K2_per_mol_of_atoms": 2.54, "density_g_per_cm3": 16.96, "volume_Å3_per_atom": 13.0, "magnetic_order": "ferromagnetic", "kind_of_order_is_decided_in_this_method": false, "net_moment_μB_per_formula_unit": 0.58, "formation_energy_with_spin_orbit_eV_per_atom": 0.002, "band_gap_with_spin_orbit_eV": 0.0, "dimensions_of_bonding": 3, "is_polar": false, "nearest_neighbours_Å": {"Ni–Ir": 2.59, "Rh–Ir": 2.6}, "neighbours": {"Ni": "7 Ir at 2.59 to 2.66 Å, 3 Ni (1 at 2.61 and 2 at 2.64 Å) and 2 Rh at 2.65 and 2.66 Å [cuboctahedron]", "Rh": "6 Ir at 2.60 to 2.67 Å, 2 Rh at 2.65 Å and 4 Ni (2 at 2.65 and 2 at 2.66 Å) [cuboctahedron]", "Ir1": "4 Rh (1 at 2.60, 2 at 2.64 and 1 at 2.65 Å), 2 Ni at 2.65 Å and 6 Ir (2 at 2.66 and 4 at 2.67 Å) [cuboctahedron]", "Ir2": "6 Ni at 2.59 to 2.66 Å, 5 Ir at 2.60 to 2.67 Å and 1 Rh at 2.67 Å [cuboctahedron]"}, "lowest_mixture_of_other_formulas": [{"formula": "NiIr", "space_group": "I4_1/amd", "share_of_atoms": 0.667, "formation_energy_eV_per_atom": -0.021, "structure_is_from": "Alexandria"}, {"formula": "Rh4Ir5", "space_group": "I4/mmm", "share_of_atoms": 0.25, "formation_energy_eV_per_atom": -0.028, "structure_is_from": "OQMD"}, {"formula": "Rh2Ir", "space_group": "Immm", "share_of_atoms": 0.083, "formation_energy_eV_per_atom": -0.025, "structure_is_from": "Alexandria"}], "energy_above_that_mixture_meV_per_atom": 37}, "notes_on_the_results": {"notes": ["The magnetic order is undecided, since the lowest states are too close to rank with confidence. DFT often gives a metal weak moments that the real one lacks, so this one's may not be real.", "Its states at the Fermi level have no value with spin–orbit coupling, since the ground state and the further runs with it and without it don't all have the same net moment, which may or may not be the coupling's doing."]}, "run_times": {"relaxation_and_ground_state": ["The learned potential PET-OMat, first guess at the structure, which DFT may not use (12 atoms): 10 s on 4 vCPUs (AMD EPYC).", "Our DFT code, r²SCAN single point, 2 runs (12 atoms): 14 s (270 k-points, light settings) and 21 s (60 k-points, spin-polarised) on 4 vCPUs (AMD EPYC).", "Our DFT code, r²SCAN single point, 12 runs: from 14 s (12 atoms, 270 k-points, spin-polarised, light settings) to 93 s (24 atoms, 144 k-points, spin-polarised, light settings) on 16 vCPUs (AMD EPYC), summing to 9.6 min.", "Our DFT code, r²SCAN relaxation, 3 runs (12 atoms): from 21 s (576 k-points, 4 steps) to 33 s (240 k-points, spin-polarised, 6 steps) on 16 vCPUs (AMD EPYC), summing to 77 s.", "Our DFT code, r²SCAN single point with band energies (12 atoms, 576 k-points, bands at 396 k-points, spin-polarised): 72 s on 16 vCPUs (AMD EPYC).", "Our DFT code, r²SCAN single point with density of states (12 atoms, 135 k-points, 1,080-point k-mesh for the density of states, spin-polarised): 23 s on 16 vCPUs (AMD EPYC).", "Our DFT code, r²SCAN+SOC single point with density of states (12 atoms, 135 k-points, 1,080-point k-mesh for the density of states): 1.7 min on 16 vCPUs (AMD EPYC).", "Together these used 3.8 vCPU-hours."]}}